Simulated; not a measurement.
{"formula": "PuCl4", "space_group": "P2/c", "property": "band gap", "method": {"name": "HSE06, without phonons or spin–orbit coupling", "program": "dft", "known_error": "We have no test on such magnets, and in our tests on four magnetic dioxides of actinides HSE06 missed the measured gap by 0.3 eV on average."}, "notes": ["The least direct gap is taken within one spin.", "Spin–orbit coupling, which is left out, splits a partly filled f shell, and may change this gap markedly.", "Coordinates of k are in the reciprocal axes of the conventional cell.", "The remaining notes are on the crystal's structure and ground state.", "A partly filled 5f shell has several states in r²SCAN, and a calculation can end in one that is up to 0.1 eV per atom above the lowest, with another gap and another ranking of the magnetic orders.", "r²SCAN puts the filled 5f levels of plutonium too high and the empty ones too low, so the real gap may be much wider than r²SCAN's, as it was by 1.5 to 2 eV in our tests of three dioxides.", "r²SCAN+rVV10 can choose the wrong magnetic order, or give one to a crystal that really has none."], "caution": "The crystal's structure or ground state is in some doubt; see the notes after the results.", "values": {"band_gap_eV": 2.36, "gap_type": "indirect", "valence_top_at": "Γ", "conduction_bottom_at": "zone-boundary point k = (0.5, 0, 0)", "least_direct_gap_eV": 2.44, "least_direct_gap_at": "Γ", "band_gap_with_spin_orbit_eV": null}, "structure": {"cell": {"a": 6.444, "b": 7.232, "c": 6.941, "beta": 112.61}, "sites": [["Pu", "2e", 0, 0.1575, 0.25], ["Cl", "4g", 0.2367, 0.1148, 0.0101], ["Cl", "4g", 0.2604, 0.382, 0.4928]], "relaxed_in": "r²SCAN+rVV10", "starting_structure": "a calculated one from the Alexandria database"}, "ground_state": {"method": "r²SCAN+rVV10", "program": "dft", "energy_above_hull_meV_per_atom": 79, "band_gap_eV": 0.94, "band_gap_with_spin_orbit_eV": 1.0, "magnetic_order": "ferromagnetic", "kind_of_order_is_decided_in_this_method": false}, "notes_on_the_results": {"notes": ["Both edges belong to the majority spin.", "HSE06 with spin–orbit coupling isn't set up here for magnets. The change that the coupling makes in r²SCAN+rVV10 would leave a gap of 2.42 eV, but what it does to this partly filled shell there needn't hold in HSE06.", "The remaining notes are on the crystal's structure and ground state.", "The crystal lies 79 meV per atom above another structure of this formula, one built by analogy with a form of ThCl₄, in space group C2/c.", "The ground state's moments on plutonium are the spins alone, without the orbital moments that spin–orbit coupling brings. The real moments on plutonium, and their order, may be quite different, or they may vanish.", "The magnetic order is undecided, since the lowest states are too close to rank with confidence.", "The gap depends on the order: in r²SCAN+rVV10 and on the same k-points, another state, with opposed spins and no net moment, has a gap that is 0.05 eV wider."]}, "run_times": {"this_property": ["HSE06 single point with band energies, 2 runs (10 atoms, 24 k-points, bands at 4 k-points, spin-polarised): 3.0 to 3.9 min each on 16 vCPUs (Intel Xeon).", "PBEsol+U single point, 2 runs (10 atoms, 8 k-points, spin-polarised): 17 to 37 s each on 4 vCPUs (Intel Xeon).", "PBEsol+U search for the lowest filling of the orbitals (10 atoms, 8 k-points, spin-polarised, light settings): 88 s on 4 vCPUs (Intel Xeon).", "Together these used 2.0 vCPU-hours."]}}